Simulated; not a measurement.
{"formula": "Sr3Ga3Ge2TaO14", "space_group": "P321", "property": "quasiparticle band gap", "method": {"name": "G₀W₀ from r²SCAN, without phonons or spin–orbit coupling, but for the values that name the coupling", "program": "dft", "known_error": "In our tests on 47 oxides of early transition metals, G₀W₀ from r²SCAN was nearly always too wide: by 0.3 eV on average against ten band gaps, and by 1.2 against 37 edges of absorption. With Ti, V or Cr that is probably partly because our basis is incomplete."}, "notes": ["For the gap with spin–orbit coupling, each band edge is moved as the coupling moves it in r²SCAN.", "Excitons absorb light below this gap: by some tens of meV in a covalent semiconductor, by up to several tenths of an eV in an oxide, and by 1 to 4 eV where molecular ions or separate groups, such as NO₂⁻ or VO₄³⁻, hold them.", "The DFT code gives the quasiparticle levels, and our own scripts extrapolate them in plane waves and k-points and interpolate them onto a denser mesh of k-points.", "Coordinates of k are in the reciprocal axes of the conventional cell."], "caution": "Some of these results are doubtful; see the notes after them.", "values": {"band_gap_eV": 6.17, "gap_type": "indirect, but nearly direct", "valence_top_at": "M", "conduction_bottom_at": "Γ", "least_direct_gap_eV": 6.21, "least_direct_gap_at": "Γ", "numerical_error_eV": 0.08, "quasiparticle_weight_at_valence_top": 0.77, "quasiparticle_weight_at_conduction_bottom": 0.84, "gap_between_the_same_states_in_r²SCAN_eV": 4.3, "gap_between_the_same_states_with_bare_exchange_eV": 14.0, "band_gap_with_spin_orbit_eV": 6.16, "least_direct_gap_with_spin_orbit_eV": 6.21}, "structure": {"cell": {"a": 8.395, "c": 5.118}, "sites": [["Sr", "3e", 0.4248, 0, 0], ["Ga", "3f", 0.7516, 0, 0.5], ["Ge", "2d", "1/3", "2/3", 0.4688], ["Ta", "1a", 0, 0, 0], ["O", "2d", "1/3", "2/3", 0.8038], ["O", "6g", 0.0905, 0.2183, 0.7674], ["O", "6g", 0.1589, 0.6951, 0.3204]], "relaxed_in": "r²SCAN", "starting_structure": "a calculated one from the Materials Cloud three-dimensional crystals database, as copied in the data set Massive Atomic Diversity"}, "ground_state": {"method": "r²SCAN", "program": "dft", "energy_above_hull_meV_per_atom": 0, "band_gap_eV": 4.28, "band_gap_with_spin_orbit_eV": 4.27, "magnetic_order": "none"}, "notes_on_the_results": {"notes": ["Other k-points, in another valley or along a flat band, lie so near an edge in energy that whether the gap is direct is too close to tell. Taken at face value, the valence band is about as high at a point near k = (0, 0, 0.37) as at M.", "In r²SCAN the valence-band top is at a point near k = (0, 0, 0.37), where G₀W₀'s band is too near its own top to tell which is higher.", "On 18 k-points, with the screening and the empty bands cut off at 100 eV, G₀W₀'s gap is an unconverged 5.81 eV. Extrapolating the mesh, from 12 and 18 points, changes that by −0.03 eV. Extrapolating the basis, by runs with harder PAW files and cutoffs of up to 260 eV on a coarser mesh, and by a remainder that is fitted to higher cutoffs in small cells, changes it by +0.38 eV. The numerical error is about ±0.08 eV, mostly from the basis.", "Spin–orbit coupling changes r²SCAN's gap by under 0.02 eV."]}, "run_times": {"this_property": ["G₀W₀@r²SCAN quasiparticle energies with their ground state, 4 runs (23 atoms): from 17 s (2 k-points, 806 bands, 100 eV screening cutoff) to 99 s (2 k-points, 1,619 bands, 165 eV screening cutoff) on 4 vCPUs (AMD EPYC), summing to 3.8 min.", "G₀W₀@r²SCAN quasiparticle energies with their ground state, 2 runs (23 atoms): 31 s (18 k-points, 806 bands, 100 eV screening cutoff) and 74 s (2 k-points, 3,090 bands, 260 eV screening cutoff) on 16 vCPUs (AMD EPYC).", "r²SCAN single point with band energies (23 atoms, 36 k-points, bands at 6 k-points): 15 s on 4 vCPUs (Intel Xeon 6975P-C).", "r²SCAN+SOC single point with band energies (23 atoms, 36 k-points, with a search for the band edges over many further k-points): 22 s on 16 vCPUs (Intel Xeon 6975P-C).", "Together these used 50 vCPU-minutes."]}}